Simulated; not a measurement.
{"formula": "LaPd6Sb4", "space_group": "P-6m2", "property": "Mössbauer parameters", "of": {"nucleus": "121Sb"}, "method": {"name": "r²SCAN", "program": "dft", "known_error": "In our tests its isomer shifts missed 16 measured ones by 0.5 mm/s on average, and its quadrupole couplings missed 83 measured ones of various elements, three of them Sb's, by 10% in the median."}, "notes": ["The parameters are for atoms at rest. Velocities are for the γ ray of 37.13 keV. The coupling is eQVzz, for the ground level's tabulated quadrupole moment Q of −543 mb (Stone, IAEA, INDC(NDS)-0833, 2021). A site's number counts its element's sites in the structure's order.", "The isomer shift is against InSb, from the density at the nucleus by a straight line that is fitted to the measured shifts of 16 sites. In our tests that line put InSb itself at +0.47 mm/s, and not at zero. How well it ranks similar crystals hasn't been tested.", "Spin–orbit coupling is left out, which can move the gradients at and beside Sb. In our tests it moved some heavy elements' by next to nothing, and Bi's in Bi₂Se₃ by over half.", "Where the asymmetry is near 1, the signs and Vzz's axis say little."], "caution": "Some of these results are doubtful; see the notes after them.", "values": {"sites": {"Sb1": {"isomer_shift_mm_per_s": 1.96, "quadrupole_coupling_mm_per_s": 2.31, "Vzz_1e21_V_per_m2": -5.27, "asymmetry": 0, "Vzz_axis": "along c"}, "Sb2": {"isomer_shift_mm_per_s": 0.75, "quadrupole_coupling_mm_per_s": -2.11, "Vzz_1e21_V_per_m2": 4.81, "asymmetry": 0.86, "Vzz_axis": "at right angles to c"}}, "mean_isomer_shift_mm_per_s": 1.05}, "structure": {"cell": {"a": 7.671, "c": 4.284}, "sites": [["La", "1a", 0, 0, 0], ["Pd", "3j", 0.5394, 0.4606, 0], ["Pd", "3k", 0.2042, 0.7958, 0.5], ["Sb", "1c", "1/3", "2/3", 0], ["Sb", "3k", 0.8098, 0.1902, 0.5]], "relaxed_in": "r²SCAN", "starting_structure": "a calculated one from the Alexandria database"}, "ground_state": {"method": "r²SCAN", "program": "dft", "energy_above_hull_meV_per_atom": 49, "magnetic_order": "none"}, "notes_on_the_results": {"notes": ["At Sb2, a coarser mesh of k-points changes the quadrupole coupling by 0.15 mm/s.", "By Löwdin's projections, Sb1's valence shell holds 1.56 s and 3.52 p electrons, of which the p orbital along the axis of Vzz holds 1.21 electrons, and the two across it 1.16 each on average; Sb2's valence shell holds 1.58 s and 3.42 p electrons, of which the p orbital along the axis of Vzz holds 1.08 electrons, and the two across it 1.17 each on average. These counts move charge from anions to cations, so they compare only between sites with like neighbours, and to about 0.03 electron. In our tests an imbalance of under 0.2 electron followed the gradient poorly. In a few test crystals an s electron was worth about −19 mm/s of shift, and a p electron +1."]}, "run_times": {"this_property": ["r²SCAN single point with electric field gradients (11 atoms, 1,215 k-points): 23 s on 16 vCPUs (AMD EPYC).", "r²SCAN single point with electric field gradients (11 atoms, 588 k-points): 36 s on 4 vCPUs (AMD EPYC).", "r²SCAN single point (11 atoms, 588 k-points): 62 s on 4 vCPUs (AMD EPYC).", "Together these used 13 vCPU-minutes."]}}